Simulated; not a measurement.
{"material": "amorphous Si₀.₇Al₀.₃O₁.₁₃N₀.₄₈ on GaN", "family": "amorphous insulators on GaN and silicon carbide", "design": {"channel": "GaN", "host": "Si", "guest": "Al", "share": 0.3, "nitrogen": 0.3}, "what": "one periodic stack of amorphous Si₀.₇Al₀.₃O₁.₁₃N₀.₄₈ and GaN(0001), with two interfaces", "formula": "Al15Ga120H18N147O61Si35", "method": "Quenched from the melt with the learned potential PET-MAD, and partly relaxed in r²SCAN with the channel's inner planes held. The barriers use this stack's line-up, HSE06 edges for the channel, and dielectric-dependent PBE0 edges for the vibrating glass. The channel is two mirrored halves, whose backs are capped with hydrogen and face each other across a gap.", "check_against_measurements": {"summary": "Barriers for holes were compared with 18 photoemission values from three groups, mostly of simple oxides on GaN. A change of insulator within one group's values was 0.63 eV off, against 1.03 eV for predicting no change, but among the metal oxides alone it was hardly better than predicting no change. Barriers for electrons failed the same check (1.6 eV off, no better than no change), and oxynitrides, the interface's own dipole and the other properties are unchecked.", "properties": {"barrier for holes": {"bar": "missed, with an error in a change of 0.63 eV, where 0.5 was allowed and predicting no change gives 1.03", "least_change_taken_as_resolved": "0.65 eV"}}, "failed": {"barrier for electrons": "an error in a change of 1.63 eV, against a bar of 0.50 and 1.60 for predicting no change"}}, "known_limit": "Against 12 measured cases on GaN and SiC, ten of this method's conduction edges were within about 0.8 eV, as often high as low. MgO's was about 3 eV too low, and that of an oxide of Al and Ti 1.5 eV too high. So a change in the barrier for electrons between insulators was no better than predicting none.", "caveats": ["By our own rule, a cell is partly crystallised if its cations' strongest Bragg peak is over half a perfect crystal's. Glassy ones have 0.15 to 0.4 of it, and some lie between.", "The hybrid's gaps of these glasses can miss those of real films by about 2 eV either way. Silica's is 9.9 eV against a measured 8.9 (Afanas'ev and Stesmans, 2000), and MgO's barriers on GaN are 2.3 eV for holes and 0.1 for electrons, against a measured 1.2 and 2.8 (Supardan and colleagues, 2019)."], "against_photoemission": "This very pair wasn't compared. In the check's SiO₂ on GaN, the barrier for holes is within 0.1 eV of the median of 2 series of measurements (whose values span 1.2 eV). Nitrogen moves the valence edge, and this design may miss by another amount.", "quench_ps": 13.8, "partly_crystallised": false, "strongest_bragg_peak_of_the_cations": 0.231, "barriers_ev": {"electrons": 3.962, "holes": -0.516}, "r2scan_gap_at_one_k_point_ev": 0.069, "largest_force_left_ev_angstrom": 0.051, "structure_from_learned_potential": {"lattice_angstrom": [[9.567, 5.524, 0.0], [-9.567, 5.524, 0.0], [0.0, 0.0, 47.374]], "sites_fractional": [["Ga", 0.0232, 0.5076, 0.5961], ["Ga", 0.1617, 0.8338, 0.5886], ["Ga", 0.9994, 0.9997, 0.5908], ["Ga", 0.1705, 0.3352, 0.5899], ["Ga", 0.3265, 0.6609, 0.5937], ["Ga", 0.3396, 0.1732, 0.59], ["Ga", 0.5059, 0.5052, 0.5889], ["Ga", 0.6517, 0.8224, 0.5921], ["Ga", 0.4908, 0.991, 0.5938], ["Ga", 0.6719, 0.3381, 0.5896], ["Ga", 0.841, 0.6749, 0.5934], ["Ga", 0.8387, 0.1841, 0.5915], ["N", 0.1682, 0.6743, 0.576], ["N", 0.334, 0.0037, 0.5798], ["N", 0.1688, 0.1667, 0.5784], ["N", 0.3369, 0.5011, 0.5782], ["N", 0.4926, 0.8331, 0.5783], ["N", 0.5048, 0.3369, 0.5773], ["N", 0.6745, 0.6701, 0.578], ["N", 0.8278, 0.0022, 0.5831], ["N", 0.6592, 0.1615, 0.5798], ["N", 0.8443, 0.5065, 0.5815], ["N", 0.9989, 0.8377, 0.5767], ["N", 0.0094, 0.3395, 0.5772], ["Ga", 0.1665, 0.6664, 0.5364], ["Ga", 0.3339, 0.9999, 0.5372], ["Ga", 0.1668, 0.1668, 0.5368], ["Ga", 0.3334, 0.5011, 0.5369], ["Ga", 0.4979, 0.833, 0.5373], ["Ga", 0.5007, 0.3338, 0.5361], ["Ga", 0.6689, 0.6676, 0.5369], ["Ga", 0.8322, 0.0001, 0.5381], ["Ga", 0.6648, 0.1648, 0.5375], ["Ga", 0.8374, 0.5027, 0.5385], ["Ga", 0.9996, 0.8331, 0.5362], ["Ga", 0.0015, 0.3355, 0.5367], ["N", 0.0, 0.5, 0.5239], ["N", 0.1667, 0.8333, 0.5239], ["N", 0.0, 0.0, 0.5239], ["N", 0.1667, 0.3333, 0.5239], ["N", 0.3333, 0.6667, 0.5239], ["N", 0.3333, 0.1667, 0.5239], ["N", 0.5, 0.5, 0.5239], ["N", 0.6667, 0.8333, 0.5239], ["N", 0.5, 0.0, 0.5239], ["N", 0.6667, 0.3333, 0.5239], ["N", 0.8333, 0.6667, 0.5239], ["N", 0.8333, 0.1667, 0.5239], ["Ga", 0.0, 0.5, 0.4826], ["Ga", 0.1667, 0.8333, 0.4826], ["Ga", 0.0, 0.0, 0.4826], ["Ga", 0.1667, 0.3333, 0.4826], ["Ga", 0.3333, 0.6667, 0.4826], ["Ga", 0.3333, 0.1667, 0.4826], ["Ga", 0.5, 0.5, 0.4826], ["Ga", 0.6667, 0.8333, 0.4826], ["Ga", 0.5, 0.0, 0.4826], ["Ga", 0.6667, 0.3333, 0.4826], ["Ga", 0.8333, 0.6667, 0.4826], ["Ga", 0.8333, 0.1667, 0.4826], ["N", 0.1667, 0.6667, 0.4691], ["N", 0.3333, 1.0, 0.4691], ["N", 0.1667, 0.1667, 0.4691], ["N", 0.3333, 0.5, 0.4691], ["N", 0.5, 0.8333, 0.4691], ["N", 0.5, 0.3333, 0.4691], ["N", 0.6667, 0.6667, 0.4691], ["N", 0.8333, 1.0, 0.4691], ["N", 0.6667, 0.1667, 0.4691], ["N", 0.8333, 0.5, 0.4691], ["N", 0.0, 0.8333, 0.4691], ["N", 1.0, 0.3333, 0.4691], ["Ga", 0.1667, 0.6667, 0.4278], ["Ga", 0.3333, 1.0, 0.4278], ["Ga", 0.1667, 0.1667, 0.4278], ["Ga", 0.3333, 0.5, 0.4278], ["Ga", 0.5, 0.8333, 0.4278], ["Ga", 0.5, 0.3333, 0.4278], ["Ga", 0.6667, 0.6667, 0.4278], ["Ga", 0.8333, 1.0, 0.4278], ["Ga", 0.6667, 0.1667, 0.4278], ["Ga", 0.8333, 0.5, 0.4278], ["Ga", 0.0, 0.8333, 0.4278], ["Ga", 1.0, 0.3333, 0.4278], ["N", 0.0, 0.5, 0.4143], ["N", 0.1667, 0.8333, 0.4143], ["N", 0.0, 0.0, 0.4143], ["N", 0.1667, 0.3333, 0.4143], ["N", 0.3333, 0.6667, 0.4143], ["N", 0.3333, 0.1667, 0.4143], ["N", 0.5, 0.5, 0.4143], ["N", 0.6667, 0.8333, 0.4143], ["N", 0.5, 0.0, 0.4143], ["N", 0.6667, 0.3333, 0.4143], ["N", 0.8333, 0.6667, 0.4143], ["N", 0.8333, 0.1667, 0.4143], ["Ga", 0.0, 0.5, 0.373], ["Ga", 0.1667, 0.8333, 0.373], ["Ga", 0.0, 0.0, 0.373], ["Ga", 0.1667, 0.3333, 0.373], ["Ga", 0.3333, 0.6667, 0.373], ["Ga", 0.3333, 0.1667, 0.373], ["Ga", 0.5, 0.5, 0.373], ["Ga", 0.6667, 0.8333, 0.373], ["Ga", 0.5, 0.0, 0.373], ["Ga", 0.6667, 0.3333, 0.373], ["Ga", 0.8333, 0.6667, 0.373], ["Ga", 0.8333, 0.1667, 0.373], ["N", 0.1667, 0.6667, 0.3595], ["N", 0.3333, 1.0, 0.3595], ["N", 0.1667, 0.1667, 0.3595], ["N", 0.3333, 0.5, 0.3595], ["N", 0.5, 0.8333, 0.3595], ["N", 0.5, 0.3333, 0.3595], ["N", 0.6667, 0.6667, 0.3595], ["N", 0.8333, 1.0, 0.3595], ["N", 0.6667, 0.1667, 0.3595], ["N", 0.8333, 0.5, 0.3595], ["N", 0.0, 0.8333, 0.3595], ["N", 1.0, 0.3333, 0.3595], ["H", 0.3333, 1.0, 0.3379], ["H", 0.1667, 0.1667, 0.3379], ["H", 0.3333, 0.5, 0.3379], ["H", 0.5, 0.8333, 0.3379], ["H", 0.6667, 0.6667, 0.3379], ["H", 0.6667, 0.1667, 0.3379], ["H", 0.8333, 0.5, 0.3379], ["H", 0.0, 0.8333, 0.3379], ["H", 1.0, 0.3333, 0.3379], ["Ga", 0.0009, 0.4982, 0.0076], ["Ga", 0.1852, 0.8366, 0.0007], ["Ga", 0.9873, 0.995, 0.0002], ["Ga", 0.167, 0.3207, 0.9938], ["Ga", 0.3386, 0.6808, 0.9998], ["Ga", 0.3357, 0.1644, 0.0016], ["Ga", 0.5016, 0.502, 0.9968], ["Ga", 0.6963, 0.8495, 0.998], ["Ga", 0.5153, 0.0087, 0.0011], ["Ga", 0.6677, 0.3369, 0.0028], ["Ga", 0.8339, 0.6646, 0.9995], ["Ga", 0.8356, 0.1672, 0.9991], ["N", 0.1673, 0.6644, 0.0149], ["N", 0.3442, 0.002, 0.0146], ["N", 0.1636, 0.1619, 0.0127], ["N", 0.3293, 0.5009, 0.0085], ["N", 0.5146, 0.8365, 0.0119], ["N", 0.4999, 0.3354, 0.0141], ["N", 0.6688, 0.6694, 0.0124], ["N", 0.8366, 0.0148, 0.018], ["N", 0.6776, 0.1761, 0.0144], ["N", 0.8365, 0.4998, 0.0155], ["N", 0.0091, 0.8318, 0.011], ["N", 0.007, 0.3324, 0.0101], ["Ga", 0.1682, 0.668, 0.0564], ["Ga", 0.3349, 0.0007, 0.0555], ["Ga", 0.1654, 0.1659, 0.0542], ["Ga", 0.3328, 0.4994, 0.053], ["Ga", 0.5036, 0.8341, 0.054], ["Ga", 0.4997, 0.334, 0.0551], ["Ga", 0.6662, 0.6673, 0.0539], ["Ga", 0.8328, 0.0009, 0.0569], ["Ga", 0.6686, 0.1675, 0.0554], ["Ga", 0.8322, 0.5003, 0.0565], ["Ga", 0.001, 0.8331, 0.054], ["Ga", 0.0007, 0.3298, 0.0547], ["N", 0.0, 0.5, 0.0683], ["N", 0.1667, 0.8333, 0.0683], ["N", 0.0, 0.0, 0.0683], ["N", 0.1667, 0.3333, 0.0683], ["N", 0.3333, 0.6667, 0.0683], ["N", 0.3333, 0.1667, 0.0683], ["N", 0.5, 0.5, 0.0683], ["N", 0.6667, 0.8333, 0.0683], ["N", 0.5, 0.0, 0.0683], ["N", 0.6667, 0.3333, 0.0683], ["N", 0.8333, 0.6667, 0.0683], ["N", 0.8333, 0.1667, 0.0683], ["Ga", 0.0, 0.5, 0.1096], ["Ga", 0.1667, 0.8333, 0.1096], ["Ga", 0.0, 0.0, 0.1096], ["Ga", 0.1667, 0.3333, 0.1096], ["Ga", 0.3333, 0.6667, 0.1096], ["Ga", 0.3333, 0.1667, 0.1096], ["Ga", 0.5, 0.5, 0.1096], ["Ga", 0.6667, 0.8333, 0.1096], ["Ga", 0.5, 0.0, 0.1096], ["Ga", 0.6667, 0.3333, 0.1096], ["Ga", 0.8333, 0.6667, 0.1096], ["Ga", 0.8333, 0.1667, 0.1096], ["N", 0.1667, 0.6667, 0.1232], ["N", 0.3333, 1.0, 0.1232], ["N", 0.1667, 0.1667, 0.1232], ["N", 0.3333, 0.5, 0.1232], ["N", 0.5, 0.8333, 0.1232], ["N", 0.5, 0.3333, 0.1232], ["N", 0.6667, 0.6667, 0.1232], ["N", 0.8333, 1.0, 0.1232], ["N", 0.6667, 0.1667, 0.1232], ["N", 0.8333, 0.5, 0.1232], ["N", 0.0, 0.8333, 0.1232], ["N", 1.0, 0.3333, 0.1232], ["Ga", 0.1667, 0.6667, 0.1645], ["Ga", 0.3333, 1.0, 0.1645], ["Ga", 0.1667, 0.1667, 0.1645], ["Ga", 0.3333, 0.5, 0.1645], ["Ga", 0.5, 0.8333, 0.1645], ["Ga", 0.5, 0.3333, 0.1645], ["Ga", 0.6667, 0.6667, 0.1645], ["Ga", 0.8333, 1.0, 0.1645], ["Ga", 0.6667, 0.1667, 0.1645], ["Ga", 0.8333, 0.5, 0.1645], ["Ga", 0.0, 0.8333, 0.1645], ["Ga", 1.0, 0.3333, 0.1645], ["N", 0.0, 0.5, 0.178], ["N", 0.1667, 0.8333, 0.178], ["N", 0.0, 0.0, 0.178], ["N", 0.1667, 0.3333, 0.178], ["N", 0.3333, 0.6667, 0.178], ["N", 0.3333, 0.1667, 0.178], ["N", 0.5, 0.5, 0.178], ["N", 0.6667, 0.8333, 0.178], ["N", 0.5, 0.0, 0.178], ["N", 0.6667, 0.3333, 0.178], ["N", 0.8333, 0.6667, 0.178], ["N", 0.8333, 0.1667, 0.178], ["Ga", 0.0, 0.5, 0.2193], ["Ga", 0.1667, 0.8333, 0.2193], ["Ga", 0.0, 0.0, 0.2193], ["Ga", 0.1667, 0.3333, 0.2193], ["Ga", 0.3333, 0.6667, 0.2193], ["Ga", 0.3333, 0.1667, 0.2193], ["Ga", 0.5, 0.5, 0.2193], ["Ga", 0.6667, 0.8333, 0.2193], ["Ga", 0.5, 0.0, 0.2193], ["Ga", 0.6667, 0.3333, 0.2193], ["Ga", 0.8333, 0.6667, 0.2193], ["Ga", 0.8333, 0.1667, 0.2193], ["N", 0.1667, 0.6667, 0.2328], ["N", 0.3333, 1.0, 0.2328], ["N", 0.1667, 0.1667, 0.2328], ["N", 0.3333, 0.5, 0.2328], ["N", 0.5, 0.8333, 0.2328], ["N", 0.5, 0.3333, 0.2328], ["N", 0.6667, 0.6667, 0.2328], ["N", 0.8333, 1.0, 0.2328], ["N", 0.6667, 0.1667, 0.2328], ["N", 0.8333, 0.5, 0.2328], ["N", 0.0, 0.8333, 0.2328], ["N", 1.0, 0.3333, 0.2328], ["H", 0.3333, 1.0, 0.2543], ["H", 0.1667, 0.1667, 0.2543], ["H", 0.3333, 0.5, 0.2543], ["H", 0.5, 0.8333, 0.2543], ["H", 0.6667, 0.6667, 0.2543], ["H", 0.6667, 0.1667, 0.2543], ["H", 0.8333, 0.5, 0.2543], ["H", 0.0, 0.8333, 0.2543], ["H", 1.0, 0.3333, 0.2543], ["O", 0.4358, 0.787, 0.7812], ["Si", 0.8945, 0.9473, 0.8803], ["O", 0.7962, 0.7563, 0.9284], ["O", 0.5258, 0.4833, 0.629], ["Si", 0.5473, 0.3831, 0.7139], ["O", 0.4777, 0.7791, 0.9358], ["O", 0.8178, 0.4125, 0.8786], ["N", 0.5455, 0.673, 0.8897], ["Si", 0.4797, 0.8948, 0.8346], ["N", 0.6582, 0.3437, 0.818], ["O", 0.8899, 0.35, 0.8017], ["Si", 0.939, 0.3699, 0.8725], ["O", 0.4862, 0.2289, 0.7276], ["O", 0.6592, 0.3208, 0.9618], ["O", 0.0916, 0.7923, 0.7872], ["Si", 0.2007, 0.1254, 0.9428], ["O", 0.3953, 0.3272, 0.8201], ["Si", 0.0759, 0.1427, 0.7562], ["N", 0.1924, 0.5918, 0.6258], ["O", 0.889, 0.5473, 0.7686], ["N", 0.2583, 0.9934, 0.711], ["N", 0.5639, 0.0265, 0.8114], ["O", 0.0579, 0.0048, 0.6294], ["N", 0.5182, 0.2927, 0.8702], ["Si", 0.314, 0.6353, 0.7658], ["Al", 0.9512, 0.1025, 0.6954], ["N", 0.3101, 0.7268, 0.8889], ["Si", 0.5334, 0.9854, 0.663], ["N", 0.6657, 0.4788, 0.9126], ["Si", 0.5479, 0.3791, 0.8358], ["O", 0.7477, 0.282, 0.7519], ["Al", 0.5436, 0.9731, 0.7738], ["O", 0.1662, 0.3143, 0.6297], ["O", 0.9866, 0.3263, 0.9016], ["O", 0.3122, 0.5152, 0.92], ["O", 0.3127, 0.1257, 0.964], ["O", 0.4706, 0.9974, 0.7438], ["Si", 0.9429, 0.1603, 0.8342], ["N", 0.615, 0.5721, 0.8396], ["N", 0.5135, 0.3658, 0.6796], ["O", 0.7266, 0.0231, 0.7624], ["O", 0.3684, 0.5412, 0.6628], ["O", 0.5486, 0.7772, 0.8334], ["O", 0.7135, 0.4724, 0.723], ["O", 0.5678, 0.8689, 0.6733], ["O", 0.3404, 0.5531, 0.8511], ["O", 0.689, 0.7954, 0.782], ["N", 0.242, 0.2493, 0.764], ["O", 0.5052, 0.9627, 0.8665], ["Si", 0.0705, 0.6728, 0.7652], ["Al", 0.702, 0.6574, 0.9003], ["N", 0.044, 0.0706, 0.7232], ["O", 0.8724, 0.7339, 0.6308], ["Al", 0.2456, 0.7607, 0.6445], ["O", 0.8816, 0.8263, 0.8178], ["O", 0.6494, 0.6891, 0.6674], ["Al", 0.1841, 0.175, 0.6424], ["N", 0.4984, 0.4602, 0.9579], ["Si", 0.4114, 0.6721, 0.9086], ["Si", 0.8094, 0.9577, 0.7837], ["Si", 0.156, 0.8137, 0.7025], ["O", 0.1373, 0.1476, 0.6772], ["O", 0.3056, 0.7995, 0.9705], ["Al", 0.5305, 0.7043, 0.7975], ["Si", 0.4319, 0.89, 0.9471], ["Si", 0.3453, 0.1768, 0.8803], ["Al", 0.7175, 0.2103, 0.8221], ["O", 0.8387, 0.9559, 0.6757], ["O", 0.8125, 0.3634, 0.6732], ["O", 0.1391, 0.823, 0.629], ["O", 0.2418, 0.2058, 0.8615], ["Si", 0.6528, 0.4714, 0.9482], ["Si", 0.5158, 0.6114, 0.6475], ["Si", 0.8092, 0.698, 0.8394], ["Si", 0.512, 0.6352, 0.8551], ["N", 0.8522, 0.9331, 0.9704], ["O", 0.0717, 0.9668, 0.9396], ["Al", 0.0557, 0.3737, 0.791], ["N", 0.8546, 0.231, 0.8502], ["O", 0.6332, 0.3187, 0.631], ["Si", 0.3696, 0.9095, 0.8875], ["Al", 0.8321, 0.4746, 0.8059], ["N", 0.8298, 0.7776, 0.8726], ["Al", 0.1962, 0.466, 0.6513], ["N", 0.1521, 0.2555, 0.951], ["O", 0.9635, 0.0562, 0.8559], ["O", 0.071, 0.4065, 0.6767], ["N", 0.9716, 0.9956, 0.7746], ["N", 0.8672, 0.1951, 0.7066], ["Si", 0.1315, 0.0257, 0.7004], ["Si", 0.6872, 0.8327, 0.6844], ["Si", 0.9307, 0.3579, 0.6943], ["O", 0.2314, 0.7608, 0.6801], ["Si", 0.8176, 0.4394, 0.7405], ["O", 0.3856, 0.948, 0.9207], ["O", 0.9453, 0.4617, 0.7199], ["O", 0.0827, 0.5117, 0.8589], ["Si", 0.3715, 0.4033, 0.7613], ["N", 0.0513, 0.8666, 0.6806], ["N", 0.1031, 0.2719, 0.8189], ["N", 0.396, 0.5457, 0.7798], ["O", 0.4201, 0.9164, 0.6355], ["O", 0.8781, 0.604, 0.8314], ["O", 0.6547, 0.786, 0.7168], ["Si", 0.2477, 0.6317, 0.8578], ["Al", 0.3396, 0.3923, 0.9357], ["Si", 0.6646, 0.3491, 0.8932], ["O", 0.8671, 0.3153, 0.6214], ["O", 0.4982, 0.0584, 0.6882], ["O", 0.6671, 0.1084, 0.6458], ["O", 0.9988, 0.2465, 0.7608], ["N", 0.5621, 0.0356, 0.962], ["N", 0.9032, 0.0241, 0.9117], ["Al", 0.829, 0.1858, 0.7443], ["O", 0.8359, 0.2114, 0.954], ["Al", 0.9691, 0.2093, 0.9276], ["O", 0.5266, 0.7116, 0.6214], ["Si", 0.0168, 0.8484, 0.6456], ["Si", 0.4305, 0.0692, 0.7192], ["Al", 0.5068, 0.6421, 0.7287], ["Si", 0.6754, 0.1908, 0.9465], ["Si", 0.7491, 0.2773, 0.6453], ["O", 0.3043, 0.2133, 0.9141], ["O", 0.65, 0.2181, 0.9138], ["O", 0.8246, 0.0524, 0.8117], ["Si", 0.8975, 0.9109, 0.9382], ["Si", 0.5061, 0.3409, 0.6469], ["O", 0.3561, 0.2118, 0.6315], ["N", 0.1451, 0.5673, 0.7758], ["O", 0.3035, 0.0107, 0.8787], ["O", 0.7897, 0.5816, 0.9653], ["Al", 0.0427, 0.9126, 0.7991], ["O", 0.31, 0.767, 0.8351], ["O", 0.1771, 0.0614, 0.8154], ["N", 0.4783, 0.4671, 0.7331], ["N", 0.0987, 0.7289, 0.7323], ["Si", 0.2257, 0.2164, 0.8264], ["O", 0.3582, 0.6552, 0.7327]]}, "structure_after_r2scan": {"lattice_angstrom": [[9.567, 5.524, 0.0], [-9.567, 5.524, 0.0], [0.0, 0.0, 47.374]], "sites_fractional": [["Ga", 0.0227, 0.5059, 0.5965], ["Ga", 0.1595, 0.8313, 0.5895], ["Ga", 0.9976, 0.9968, 0.5912], ["Ga", 0.1674, 0.3317, 0.5907], ["Ga", 0.3254, 0.6577, 0.595], ["Ga", 0.3373, 0.1708, 0.5905], ["Ga", 0.5034, 0.5027, 0.5895], ["Ga", 0.6487, 0.8187, 0.5929], ["Ga", 0.4891, 0.9887, 0.5942], ["Ga", 0.6701, 0.3355, 0.5902], ["Ga", 0.8385, 0.6725, 0.5936], ["Ga", 0.8356, 0.1808, 0.5919], ["N", 0.1685, 0.6737, 0.5764], ["N", 0.3319, 0.0014, 0.58], ["N", 0.1667, 0.1642, 0.5784], ["N", 0.334, 0.4979, 0.5786], ["N", 0.4911, 0.8309, 0.5786], ["N", 0.5031, 0.3347, 0.5775], ["N", 0.6719, 0.6674, 0.5781], ["N", 0.8261, 0.9996, 0.5831], ["N", 0.6571, 0.1597, 0.5795], ["N", 0.8427, 0.5041, 0.5817], ["N", 0.9975, 0.8355, 0.5768], ["N", 0.0069, 0.3372, 0.5775], ["Ga", 0.1667, 0.6667, 0.5369], ["Ga", 0.3336, 0.9996, 0.5376], ["Ga", 0.1666, 0.1667, 0.537], ["Ga", 0.3329, 0.5008, 0.5373], ["Ga", 0.4976, 0.8327, 0.5377], ["Ga", 0.5005, 0.3337, 0.5365], ["Ga", 0.6685, 0.6673, 0.5371], ["Ga", 0.8317, 0.9997, 0.5385], ["Ga", 0.6644, 0.1646, 0.5376], ["Ga", 0.8372, 0.5024, 0.5388], ["Ga", 0.9995, 0.8329, 0.5365], ["Ga", 0.0015, 0.3355, 0.5371], ["N", 0.0, 0.5, 0.5239], ["N", 0.1667, 0.8333, 0.5239], ["N", 0.0, 0.0, 0.5239], ["N", 0.1667, 0.3333, 0.5239], ["N", 0.3333, 0.6667, 0.5239], ["N", 0.3333, 0.1667, 0.5239], ["N", 0.5, 0.5, 0.5239], ["N", 0.6667, 0.8333, 0.5239], ["N", 0.5, 0.0, 0.5239], ["N", 0.6667, 0.3333, 0.5239], ["N", 0.8333, 0.6667, 0.5239], ["N", 0.8333, 0.1667, 0.5239], ["Ga", 0.0, 0.5, 0.4826], ["Ga", 0.1667, 0.8333, 0.4826], ["Ga", 0.0, 0.0, 0.4826], ["Ga", 0.1667, 0.3333, 0.4826], ["Ga", 0.3333, 0.6667, 0.4826], ["Ga", 0.3333, 0.1667, 0.4826], ["Ga", 0.5, 0.5, 0.4826], ["Ga", 0.6667, 0.8333, 0.4826], ["Ga", 0.5, 0.0, 0.4826], ["Ga", 0.6667, 0.3333, 0.4826], ["Ga", 0.8333, 0.6667, 0.4826], ["Ga", 0.8333, 0.1667, 0.4826], ["N", 0.1667, 0.6667, 0.4691], ["N", 0.3333, 1.0, 0.4691], ["N", 0.1667, 0.1667, 0.4691], ["N", 0.3333, 0.5, 0.4691], ["N", 0.5, 0.8333, 0.4691], ["N", 0.5, 0.3333, 0.4691], ["N", 0.6667, 0.6667, 0.4691], ["N", 0.8333, 1.0, 0.4691], ["N", 0.6667, 0.1667, 0.4691], ["N", 0.8333, 0.5, 0.4691], ["N", 0.0, 0.8333, 0.4691], ["N", 1.0, 0.3333, 0.4691], ["Ga", 0.1667, 0.6667, 0.4278], ["Ga", 0.3333, 1.0, 0.4278], ["Ga", 0.1667, 0.1667, 0.4278], ["Ga", 0.3333, 0.5, 0.4278], ["Ga", 0.5, 0.8333, 0.4278], ["Ga", 0.5, 0.3333, 0.4278], ["Ga", 0.6667, 0.6667, 0.4278], ["Ga", 0.8333, 1.0, 0.4278], ["Ga", 0.6667, 0.1667, 0.4278], ["Ga", 0.8333, 0.5, 0.4278], ["Ga", 0.0, 0.8333, 0.4278], ["Ga", 1.0, 0.3333, 0.4278], ["N", 0.0, 0.5, 0.4143], ["N", 0.1667, 0.8333, 0.4143], ["N", 0.0, 0.0, 0.4143], ["N", 0.1667, 0.3333, 0.4143], ["N", 0.3333, 0.6667, 0.4143], ["N", 0.3333, 0.1667, 0.4143], ["N", 0.5, 0.5, 0.4143], ["N", 0.6667, 0.8333, 0.4143], ["N", 0.5, 0.0, 0.4143], ["N", 0.6667, 0.3333, 0.4143], ["N", 0.8333, 0.6667, 0.4143], ["N", 0.8333, 0.1667, 0.4143], ["Ga", 0.0, 0.5, 0.373], ["Ga", 0.1667, 0.8333, 0.373], ["Ga", 0.0, 0.0, 0.373], ["Ga", 0.1667, 0.3333, 0.373], ["Ga", 0.3333, 0.6667, 0.373], ["Ga", 0.3333, 0.1667, 0.373], ["Ga", 0.5, 0.5, 0.373], ["Ga", 0.6667, 0.8333, 0.373], ["Ga", 0.5, 0.0, 0.373], ["Ga", 0.6667, 0.3333, 0.373], ["Ga", 0.8333, 0.6667, 0.373], ["Ga", 0.8333, 0.1667, 0.373], ["N", 0.1667, 0.6667, 0.3595], ["N", 0.3333, 1.0, 0.3595], ["N", 0.1667, 0.1667, 0.3595], ["N", 0.3333, 0.5, 0.3595], ["N", 0.5, 0.8333, 0.3595], ["N", 0.5, 0.3333, 0.3595], ["N", 0.6667, 0.6667, 0.3595], ["N", 0.8333, 1.0, 0.3595], ["N", 0.6667, 0.1667, 0.3595], ["N", 0.8333, 0.5, 0.3595], ["N", 0.0, 0.8333, 0.3595], ["N", 1.0, 0.3333, 0.3595], ["H", 0.3333, 1.0, 0.3379], ["H", 0.1667, 0.1667, 0.3379], ["H", 0.3333, 0.5, 0.3379], ["H", 0.5, 0.8333, 0.3379], ["H", 0.6667, 0.6667, 0.3379], ["H", 0.6667, 0.1667, 0.3379], ["H", 0.8333, 0.5, 0.3379], ["H", 0.0, 0.8333, 0.3379], ["H", 1.0, 0.3333, 0.3379], ["Ga", 0.9985, 0.4971, 0.0072], ["Ga", 0.1822, 0.8356, 0.9999], ["Ga", 0.9824, 0.9919, 0.0], ["Ga", 0.1604, 0.3151, 0.9935], ["Ga", 0.3333, 0.6776, 0.9998], ["Ga", 0.3307, 0.1608, 0.0011], ["Ga", 0.4947, 0.4968, 0.9966], ["Ga", 0.6904, 0.8461, 0.9983], ["Ga", 0.51, 0.0056, 0.0009], ["Ga", 0.6646, 0.3356, 0.0023], ["Ga", 0.8272, 0.6619, 0.9992], ["Ga", 0.8301, 0.1647, 0.9983], ["N", 0.1637, 0.663, 0.0154], ["N", 0.3405, 0.9998, 0.0149], ["N", 0.1597, 0.1592, 0.0129], ["N", 0.3239, 0.4978, 0.0088], ["N", 0.5095, 0.8339, 0.0121], ["N", 0.4958, 0.3315, 0.0141], ["N", 0.6625, 0.6655, 0.0128], ["N", 0.8327, 0.0136, 0.0179], ["N", 0.6733, 0.1739, 0.0143], ["N", 0.8337, 0.4979, 0.0153], ["N", 0.0043, 0.8284, 0.0109], ["N", 0.0025, 0.33, 0.0101], ["Ga", 0.1677, 0.6678, 0.0563], ["Ga", 0.3346, 0.0005, 0.0553], ["Ga", 0.165, 0.1656, 0.054], ["Ga", 0.3318, 0.4989, 0.0527], ["Ga", 0.503, 0.8337, 0.0539], ["Ga", 0.499, 0.3333, 0.0548], ["Ga", 0.665, 0.6666, 0.0538], ["Ga", 0.8326, 0.001, 0.0567], ["Ga", 0.6683, 0.1672, 0.055], ["Ga", 0.8319, 0.5001, 0.0561], ["Ga", 0.0007, 0.8326, 0.0536], ["Ga", 0.0003, 0.3291, 0.0542], ["N", 0.0, 0.5, 0.0683], ["N", 0.1667, 0.8333, 0.0683], ["N", 0.0, 0.0, 0.0683], ["N", 0.1667, 0.3333, 0.0683], ["N", 0.3333, 0.6667, 0.0683], ["N", 0.3333, 0.1667, 0.0683], ["N", 0.5, 0.5, 0.0683], ["N", 0.6667, 0.8333, 0.0683], ["N", 0.5, 0.0, 0.0683], ["N", 0.6667, 0.3333, 0.0683], ["N", 0.8333, 0.6667, 0.0683], ["N", 0.8333, 0.1667, 0.0683], ["Ga", 0.0, 0.5, 0.1096], ["Ga", 0.1667, 0.8333, 0.1096], ["Ga", 0.0, 0.0, 0.1096], ["Ga", 0.1667, 0.3333, 0.1096], ["Ga", 0.3333, 0.6667, 0.1096], ["Ga", 0.3333, 0.1667, 0.1096], ["Ga", 0.5, 0.5, 0.1096], ["Ga", 0.6667, 0.8333, 0.1096], ["Ga", 0.5, 0.0, 0.1096], ["Ga", 0.6667, 0.3333, 0.1096], ["Ga", 0.8333, 0.6667, 0.1096], ["Ga", 0.8333, 0.1667, 0.1096], ["N", 0.1667, 0.6667, 0.1232], ["N", 0.3333, 1.0, 0.1232], ["N", 0.1667, 0.1667, 0.1232], ["N", 0.3333, 0.5, 0.1232], ["N", 0.5, 0.8333, 0.1232], ["N", 0.5, 0.3333, 0.1232], ["N", 0.6667, 0.6667, 0.1232], ["N", 0.8333, 1.0, 0.1232], ["N", 0.6667, 0.1667, 0.1232], ["N", 0.8333, 0.5, 0.1232], ["N", 0.0, 0.8333, 0.1232], ["N", 1.0, 0.3333, 0.1232], ["Ga", 0.1667, 0.6667, 0.1645], ["Ga", 0.3333, 1.0, 0.1645], ["Ga", 0.1667, 0.1667, 0.1645], ["Ga", 0.3333, 0.5, 0.1645], ["Ga", 0.5, 0.8333, 0.1645], ["Ga", 0.5, 0.3333, 0.1645], ["Ga", 0.6667, 0.6667, 0.1645], ["Ga", 0.8333, 1.0, 0.1645], ["Ga", 0.6667, 0.1667, 0.1645], ["Ga", 0.8333, 0.5, 0.1645], ["Ga", 0.0, 0.8333, 0.1645], ["Ga", 1.0, 0.3333, 0.1645], ["N", 0.0, 0.5, 0.178], ["N", 0.1667, 0.8333, 0.178], ["N", 0.0, 0.0, 0.178], ["N", 0.1667, 0.3333, 0.178], ["N", 0.3333, 0.6667, 0.178], ["N", 0.3333, 0.1667, 0.178], ["N", 0.5, 0.5, 0.178], ["N", 0.6667, 0.8333, 0.178], ["N", 0.5, 0.0, 0.178], ["N", 0.6667, 0.3333, 0.178], ["N", 0.8333, 0.6667, 0.178], ["N", 0.8333, 0.1667, 0.178], ["Ga", 0.0, 0.5, 0.2193], ["Ga", 0.1667, 0.8333, 0.2193], ["Ga", 0.0, 0.0, 0.2193], ["Ga", 0.1667, 0.3333, 0.2193], ["Ga", 0.3333, 0.6667, 0.2193], ["Ga", 0.3333, 0.1667, 0.2193], ["Ga", 0.5, 0.5, 0.2193], ["Ga", 0.6667, 0.8333, 0.2193], ["Ga", 0.5, 0.0, 0.2193], ["Ga", 0.6667, 0.3333, 0.2193], ["Ga", 0.8333, 0.6667, 0.2193], ["Ga", 0.8333, 0.1667, 0.2193], ["N", 0.1667, 0.6667, 0.2328], ["N", 0.3333, 1.0, 0.2328], ["N", 0.1667, 0.1667, 0.2328], ["N", 0.3333, 0.5, 0.2328], ["N", 0.5, 0.8333, 0.2328], ["N", 0.5, 0.3333, 0.2328], ["N", 0.6667, 0.6667, 0.2328], ["N", 0.8333, 1.0, 0.2328], ["N", 0.6667, 0.1667, 0.2328], ["N", 0.8333, 0.5, 0.2328], ["N", 0.0, 0.8333, 0.2328], ["N", 1.0, 0.3333, 0.2328], ["H", 0.3333, 1.0, 0.2543], ["H", 0.1667, 0.1667, 0.2543], ["H", 0.3333, 0.5, 0.2543], ["H", 0.5, 0.8333, 0.2543], ["H", 0.6667, 0.6667, 0.2543], ["H", 0.6667, 0.1667, 0.2543], ["H", 0.8333, 0.5, 0.2543], ["H", 0.0, 0.8333, 0.2543], ["H", 1.0, 0.3333, 0.2543], ["O", 0.4149, 0.7739, 0.7813], ["Si", 0.8725, 0.9337, 0.8806], ["O", 0.766, 0.7422, 0.93], ["O", 0.5191, 0.4767, 0.6293], ["Si", 0.5315, 0.3725, 0.7145], ["O", 0.4576, 0.7657, 0.9364], ["O", 0.7992, 0.4018, 0.8796], ["N", 0.5229, 0.6587, 0.8902], ["Si", 0.4575, 0.8806, 0.8349], ["N", 0.6382, 0.3288, 0.8189], ["O", 0.8693, 0.3359, 0.8024], ["Si", 0.9177, 0.3564, 0.8731], ["O", 0.4737, 0.2179, 0.7273], ["O", 0.6467, 0.31, 0.962], ["O", 0.0689, 0.7775, 0.7887], ["Si", 0.1811, 0.1089, 0.9428], ["O", 0.3752, 0.3153, 0.8216], ["Si", 0.0589, 0.1282, 0.7577], ["N", 0.1825, 0.5829, 0.6262], ["O", 0.8701, 0.5343, 0.7691], ["N", 0.2469, 0.9816, 0.7112], ["N", 0.5416, 0.0122, 0.8119], ["O", 0.052, 0.9989, 0.6296], ["N", 0.4979, 0.2773, 0.871], ["Si", 0.2931, 0.6218, 0.766], ["Al", 0.94, 0.0927, 0.6971], ["N", 0.2871, 0.712, 0.8899], ["Si", 0.5217, 0.9739, 0.6633], ["N", 0.6472, 0.4667, 0.913], ["Si", 0.5282, 0.3653, 0.8363], ["O", 0.7318, 0.2711, 0.7517], ["Al", 0.5261, 0.9604, 0.7743], ["O", 0.159, 0.3069, 0.6302], ["O", 0.9665, 0.3153, 0.9026], ["O", 0.2924, 0.5022, 0.9216], ["O", 0.2843, 0.0979, 0.965], ["O", 0.4596, 0.9856, 0.7435], ["Si", 0.9221, 0.1484, 0.8351], ["N", 0.5951, 0.5579, 0.841], ["N", 0.5011, 0.3605, 0.6798], ["O", 0.7094, 0.0118, 0.7634], ["O", 0.3582, 0.5345, 0.6626], ["O", 0.5249, 0.7614, 0.8338], ["O", 0.697, 0.4635, 0.7236], ["O", 0.557, 0.8582, 0.6736], ["O", 0.3177, 0.5386, 0.8523], ["O", 0.6707, 0.784, 0.7832], ["N", 0.2232, 0.2352, 0.7675], ["O", 0.4835, 0.947, 0.8671], ["Si", 0.0519, 0.6606, 0.7665], ["Al", 0.6794, 0.6447, 0.9008], ["N", 0.0363, 0.0637, 0.7242], ["O", 0.8648, 0.729, 0.6308], ["Al", 0.2331, 0.7507, 0.6457], ["O", 0.8621, 0.8144, 0.8196], ["O", 0.641, 0.6814, 0.6676], ["Al", 0.1776, 0.1681, 0.6434], ["N", 0.477, 0.4403, 0.9585], ["Si", 0.3895, 0.6579, 0.909], ["Si", 0.7919, 0.9464, 0.7849], ["Si", 0.1414, 0.8012, 0.7038], ["O", 0.1277, 0.1372, 0.6777], ["O", 0.2929, 0.794, 0.9709], ["Al", 0.5102, 0.6931, 0.7976], ["Si", 0.417, 0.8812, 0.9468], ["Si", 0.325, 0.1621, 0.8801], ["Al", 0.6969, 0.1952, 0.8225], ["O", 0.8263, 0.9448, 0.6777], ["O", 0.7978, 0.3497, 0.6737], ["O", 0.1293, 0.8142, 0.6295], ["O", 0.2205, 0.1937, 0.8626], ["Si", 0.6337, 0.4581, 0.9481], ["Si", 0.5071, 0.6031, 0.6481], ["Si", 0.789, 0.6839, 0.8403], ["Si", 0.4898, 0.6201, 0.8556], ["N", 0.8437, 0.9233, 0.9712], ["O", 0.0513, 0.9516, 0.9384], ["Al", 0.0354, 0.3594, 0.7917], ["N", 0.8321, 0.2166, 0.8513], ["O", 0.6256, 0.3113, 0.6311], ["Si", 0.3471, 0.8944, 0.8876], ["Al", 0.8114, 0.4603, 0.8067], ["N", 0.8105, 0.7639, 0.8739], ["Al", 0.1841, 0.4564, 0.6522], ["N", 0.1356, 0.2406, 0.9517], ["O", 0.943, 0.0443, 0.8568], ["O", 0.0558, 0.3943, 0.6769], ["N", 0.9524, 0.9827, 0.7761], ["N", 0.8527, 0.1833, 0.7074], ["Si", 0.1209, 0.0169, 0.7015], ["Si", 0.6743, 0.821, 0.6859], ["Si", 0.9164, 0.3454, 0.6952], ["O", 0.2135, 0.7446, 0.6811], ["Si", 0.8016, 0.4289, 0.7407], ["O", 0.3687, 0.9374, 0.9207], ["O", 0.9291, 0.4522, 0.7199], ["O", 0.0608, 0.4986, 0.8598], ["Si", 0.3496, 0.3882, 0.7618], ["N", 0.0391, 0.8566, 0.6813], ["N", 0.0823, 0.2598, 0.8202], ["N", 0.3789, 0.5345, 0.7796], ["O", 0.4073, 0.9027, 0.6362], ["O", 0.8569, 0.5892, 0.8324], ["O", 0.6341, 0.7686, 0.7177], ["Si", 0.2252, 0.6172, 0.8585], ["Al", 0.3216, 0.3763, 0.935], ["Si", 0.6447, 0.336, 0.8933], ["O", 0.8582, 0.305, 0.6221], ["O", 0.4877, 0.0494, 0.688], ["O", 0.6526, 0.0959, 0.6449], ["O", 0.9818, 0.2333, 0.7616], ["N", 0.5485, 0.0256, 0.9619], ["N", 0.8812, 0.0105, 0.9123], ["Al", 0.8128, 0.1739, 0.7452], ["O", 0.8218, 0.2007, 0.9548], ["Al", 0.9516, 0.1957, 0.9272], ["O", 0.518, 0.7025, 0.6213], ["Si", 0.0079, 0.8416, 0.6464], ["Si", 0.4187, 0.0582, 0.7193], ["Al", 0.4856, 0.6272, 0.7303], ["Si", 0.6613, 0.1802, 0.9463], ["Si", 0.7384, 0.2652, 0.6457], ["O", 0.2871, 0.2003, 0.9149], ["O", 0.6333, 0.2061, 0.9141], ["O", 0.8026, 0.0401, 0.8129], ["Si", 0.877, 0.8972, 0.9381], ["Si", 0.4989, 0.334, 0.6473], ["O", 0.3495, 0.2058, 0.6314], ["N", 0.1252, 0.5536, 0.7767], ["O", 0.2795, 0.995, 0.8792], ["O", 0.7662, 0.567, 0.9665], ["Al", 0.0218, 0.9, 0.8004], ["O", 0.2875, 0.7528, 0.836], ["O", 0.1577, 0.0469, 0.8171], ["N", 0.4559, 0.4503, 0.7333], ["N", 0.0839, 0.7178, 0.7335], ["Si", 0.2047, 0.2035, 0.8269], ["O", 0.3358, 0.6395, 0.7329]]}, "definitions": "The barrier for holes is the channel's valence edge less the insulator's, and that for electrons is the insulator's conduction edge less the channel's. By our own rule, the glass's valence edge passes over one filled level for every 20 anions, which in oxides usually puts it 0.2 to 0.7 eV under the highest, and with nitrogen can put it further. Its conduction edge passes over up to as many empty levels that are spread over fewer than ten atoms.", "run_times": ["r²SCAN and HSE06 on the channel's crystal (4 atoms): 11 s on 16 vCPUs (Intel Xeon).", "melt, quench and vibrations of the glass with PET-MAD, 6 runs (123 atoms): 1,750 to 4,519 s each on 4 vCPUs (AMD EPYC, Intel Xeon).", "r²SCAN relaxation of the glass in the DFT code, 6 runs (123 atoms): 92 to 178 s each on 16 vCPUs (AMD EPYC, Intel Xeon).", "levels of the glass in the DFT code, once with HSE06 and twice with dielectric-dependent PBE0, 6 runs (123 atoms): 161 to 270 s each on 16 vCPUs (AMD EPYC, Intel Xeon).", "melt and quench of the insulator on the channel with PET-MAD, 10 runs (306 atoms): 695 to 3,487 s each on 16 vCPUs (AMD EPYC, Intel Xeon).", "r²SCAN relaxation of the stack in the DFT code, 10 runs (396 atoms): 318 to 1,191 s each on 16 vCPUs (AMD EPYC, Intel Xeon)."]}